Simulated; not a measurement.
{"formula": "SrNdCuSe3", "space_group": "Cmcm", "property": "effective masses", "method": {"name": "r²SCAN+rVV10 without spin–orbit coupling or phonons, as the bare bands' conductivity masses, averaged over each edge's carriers at 300 K", "program": "Our DFT code and BoltzTraP2 26.3.1", "known_error": "We have no test with 4f electrons in the core, and in our tests against HSE06 with spin–orbit coupling, r²SCAN's mean masses were 8% off for the electrons of 12 semiconductors and 13% off for the holes of nine, which were mostly too light."}, "notes": ["A carrier's mass is the harmonic mean over directions.", "The distance to the next band is the least at one k-point, among the states within 0.1 eV of the edge.", "Real 4f levels, which are left out, can lie within the gap, and then take the place of a band edge.", "Coordinates of k are in the reciprocal axes of the conventional cell.", "The remaining notes are on the crystal's structure and ground state.", "Nd is calculated as trivalent, with its 4f electrons held in the core, so their moment and levels are left out. Its PAW file is pslibrary's, regenerated with an added f projector that was set by agreement with VASP.", "r²SCAN+rVV10 puts Cu's and Ag's filled d levels too high, so such a compound's gap is typically 0.6 to 1.1 eV too narrow, and can close."], "values": {"electron_mass_mₑ": 0.63, "electron_masses_by_direction_mₑ": {"along a": 0.35, "along c": 1.0, "along b": 1.1}, "electron_density_of_states_mass_mₑ": 0.74, "effective_density_of_conduction_states_at_300_K_per_cm3": 1.6e+19, "conduction_bottom_at": "zone-boundary point k = (0, 1, 0)", "distance_to_the_next_conduction_band_eV": 0.34, "hole_mass_mₑ": 0.96, "hole_masses_by_direction_mₑ": {"along c": 0.76, "along a": 0.8, "along b": 1.8}, "hole_density_of_states_mass_mₑ": 1.3, "effective_density_of_valence_states_at_300_K_per_cm3": 3.9e+19, "valence_top_at": "Γ", "distance_to_the_next_valence_band_eV": 0.0}, "structure": {"cell": {"a": 4.133, "b": 13.486, "c": 10.889}, "sites": [["Sr", "4c", 0, 0.2498, 0.25], ["Nd", "4a", 0, 0, 0], ["Cu", "4c", 0, 0.5289, 0.25], ["Se", "4c", 0, 0.9212, 0.25], ["Se", "8f", 0, 0.3573, 0.5743]], "relaxed_in": "r²SCAN+rVV10", "starting_structure": "a calculated one from the Open Quantum Materials Database"}, "ground_state": {"method": "r²SCAN+rVV10", "program": "our DFT code", "energy_above_hull_meV_per_atom": 0, "magnetic_order_without_4f_moments": "none"}, "run_times": {"this_property": ["Our DFT code, r²SCAN+rVV10 single point with band energies, 6 runs (12 atoms, 48 k-points): from 12 s (bands at 42 k-points) to 27 s (bands at 94 k-points) on 16 vCPUs (Intel Xeon), summing to 2.0 min.", "BoltzTraP2, band interpolation and Boltzmann transport (12 atoms, 6 bands, 466 irreducible k-points): 10 s on 4 vCPUs (Intel Xeon).", "Together these used 33 vCPU-minutes."]}}